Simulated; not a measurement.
{"formula": "ScAl3", "space_group": "P6_3/mmc", "property": "plasma frequency and Fermi velocity", "method": {"name": "r²SCAN", "program": "The DFT code and BoltzTraP2 26.3.1", "known_error": "In our tests on 28 metals, its plasma frequencies missed the measured ones by 13% in the median and were mostly too high, most of all in the magnets Fe and FeSn, at 1.7 and 2.6 times the measured."}, "notes": ["BoltzTraP2 interpolated the bands from 1056 irreducible k-points. The sums over the Fermi surface are at 300 K, without spin–orbit coupling. The plasma frequency is Drude's, unscreened. All electrons are taken to have one mean free path λ, which isn't calculated. Correlations that make electrons heavier are left out."], "values": {"plasma_frequency_eV": 4.35, "rms_fermi_velocity_1e5_m_per_s": 7.22, "resistivity_times_mean_free_path_1e-16_ohm_m2": 20.5, "lowest_plasma_frequency_eV": 4.07, "highest_plasma_frequency_eV": 4.86, "resistivity_times_mean_free_path_along_best_axis_1e-16_ohm_m2": 17.0, "resistivity_times_mean_free_path_along_worst_axis_1e-16_ohm_m2": 22.9}, "structure": {"cell": {"a": 5.834, "c": 9.281}, "sites": [["Sc", "2a", 0, 0, 0], ["Sc", "2c", "1/3", "2/3", 0.25], ["Al", "6g", 0.5, 0, 0], ["Al", "6h", 0.8242, 0.6484, 0.25]], "relaxed_in": "r²SCAN", "starting_structure": "a calculated one from the Alexandria database"}, "ground_state": {"method": "r²SCAN", "program": "dft", "energy_above_hull_meV_per_atom": 14, "magnetic_order": "none"}, "notes_on_the_results": {"notes": ["The plasma frequency is 4.07 eV in the ab plane and 4.86 along c, with a root mean square of 4.35.", "The resistivity times λ is 22.9 × 10⁻¹⁶ Ω m² in the ab plane and 17.0 along c, with a harmonic mean of 20.5.", "The remaining notes are on the crystal's structure and ground state.", "The crystal lies 14 meV per atom above another structure of this formula, one from the Materials Project in space group Pm-3m."]}, "run_times": {"this_property": ["r²SCAN single point with band energies, 9 runs (16 atoms, 245 k-points): from 5 s (bands at 30 k-points) to 18 s (bands at 1,056 k-points) on 16 vCPUs (AMD EPYC), summing to 1.9 min.", "BoltzTraP2, band interpolation and Boltzmann transport, 5 runs (16 atoms): from 6 s (6 bands, 30 irreducible k-points) to 14 s (8 bands, 1,056 irreducible k-points) on 4 vCPUs (Intel Xeon), summing to 44 s.", "Together these used 33 vCPU-minutes."]}}